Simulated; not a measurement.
{"formula": "Ta5VRu6", "space_group": "Immm", "property": "plasma frequency and Fermi velocity", "method": {"name": "r²SCAN", "program": "The DFT code and BoltzTraP2 26.3.1", "known_error": "In our tests on 28 metals, its plasma frequencies missed the measured ones by 13% in the median and were mostly too high, most of all in the magnets Fe and FeSn, at 1.7 and 2.6 times the measured."}, "notes": ["BoltzTraP2 interpolated the bands from 9434 irreducible k-points. The sums over the Fermi surface are at 300 K, without spin–orbit coupling. The plasma frequency is Drude's, unscreened. All electrons are taken to have one mean free path λ, which isn't calculated. Correlations that make electrons heavier are left out.", "These are the figures of the magnetic order that is given, and can change much with that order.", "The remaining notes are on the crystal's structure and ground state.", "r²SCAN can give a metal moments that are too large, or that the real one lacks, and can choose the wrong order."], "values": {"plasma_frequency_eV": 3.22, "rms_fermi_velocity_1e5_m_per_s": 3.23, "resistivity_times_mean_free_path_1e-16_ohm_m2": 17.4, "lowest_plasma_frequency_eV": 2.91, "highest_plasma_frequency_eV": 3.5, "resistivity_times_mean_free_path_along_best_axis_1e-16_ohm_m2": 12.3, "resistivity_times_mean_free_path_along_worst_axis_1e-16_ohm_m2": 24.8}, "structure": {"cell": {"a": 4.302, "b": 6.821, "c": 12.652}, "sites": [["Ta", "2a", 0, 0, 0], ["Ta", "4i", 0, 0, 0.3575], ["Ta", "4j", 0.5, 0, 0.1807], ["V", "2d", 0.5, 0, 0.5], ["Ru", "4h", 0, 0.2805, 0.5], ["Ru", "8l", 0, 0.2329, 0.1668]], "relaxed_in": "r²SCAN", "starting_structure": "a calculated one from the Alexandria database"}, "ground_state": {"method": "r²SCAN", "program": "dft", "energy_above_hull_meV_per_atom": 28, "magnetic_order": "antiferromagnetic"}, "notes_on_the_results": {"notes": ["The plasma frequency is 3.50 eV along b, 3.24 along a and 2.91 along c, with a root mean square of 3.22. On their own k-mesh, these sums have 0.59 states per eV and atom at the Fermi level.", "The resistivity times λ is 12.3 × 10⁻¹⁶ Ω m² along b, 19.5 along a and 24.8 along c, with a harmonic mean of 17.4."]}, "run_times": {"this_property": ["r²SCAN single point with band energies, 63 runs (24 atoms, 240 k-points, spin-polarised): from 82 s (bands at 72 k-points) to 3.5 min (bands at 280 k-points) on 16 vCPUs (AMD EPYC), summing to 2.8 h.", "BoltzTraP2, band interpolation and Boltzmann transport, 4 runs (24 atoms, 24 bands): from 4 s (72 irreducible k-points) to 10 s (1,146 irreducible k-points) on 4 vCPUs (Intel Xeon), summing to 25 s.", "BoltzTraP2, band interpolation and Boltzmann transport, 2 runs (24 atoms, 24 bands): 33 s (3,364 irreducible k-points) and 7.6 min (9,434 irreducible k-points) on 32 vCPUs (AMD EPYC).", "Together these used 49 vCPU-hours."]}}